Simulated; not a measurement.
{"formula": "In3GaO6", "space_group": "Cmc2_1", "property": "Pockels effect", "method": {"name": "r²SCAN perturbation theory for χ⁽²⁾, the Raman tensors, the Born charges and the vibrations at Γ, in a clamped cell at 0 K and at low optical frequency", "program": "The DFT code, with our own scripts for combining those by Veithen, Gonze and Ghosez's formula", "known_error": "In our tests on three crystals whose gaps in r²SCAN are under 1.5 eV, CdSe's r was 0.9 times the measured one, GaAs's 1.4 times, and CuCl's had the wrong sign."}, "notes": ["r is in Voigt's notation, with x, y and z along a, b and c. Symmetry gives the entries that aren't listed, and all change sign in the inverted crystal.", "Each largest value is over all polarisations of the light and directions of the field. The field's sense, which isn't given, is the one that makes r positive, and its parts' signs follow that.", "A field E changes the refractive index n by −n³rE/2.", "The remaining notes are on the crystal's structure and ground state.", "The gap of an oxide of Zn, Cd, In or tetravalent Sn in r²SCAN is often half the real one."], "caution": "The crystal's structure or ground state is in some doubt; see the notes after the results.", "values": {"largest_r_pm_per_V": 2.47, "largest_n3r_pm_per_V": 23.0, "largest_n3r_over_the_permittivity_along_the_field_pm_per_V": 1.66, "of_the_largest_r": {"light_polarised": "along a", "field": "along c", "electrons_part_pm_per_V": 0.28, "ions_part_pm_per_V": 2.18, "clamped_permittivity_along_the_field": 13.9, "vibrations_that_give_most": [{"frequency_cm-1": 100, "part_pm_per_V": 1.43, "kinetic_energy": "62% on In, 20% on O and 18% on Ga"}, {"frequency_cm-1": 178, "part_pm_per_V": 0.57, "kinetic_energy": "45% on O, 33% on Ga and 22% on In"}]}, "r_pm_per_V": {"r13": -2.47, "r23": -2.46, "r33": -1.12, "r42": -0.83, "r51": -0.54}, "electrons_parts_pm_per_V": {"r13": -0.28, "r23": -0.24, "r33": 0.41, "r42": -0.23, "r51": -0.28}, "ions_parts_pm_per_V": {"r13": -2.18, "r23": -2.23, "r33": -1.53, "r42": -0.6, "r51": -0.26}, "refractive_indices_for_light_polarised": {"along a": 2.105, "along b": 2.086, "along c": 2.127}}, "structure": {"cell": {"a": 8.538, "b": 10.866, "c": 5.226}, "sites": [["In", "4a", 0, 0.1008, 0], ["In", "8b", 0.1937, 0.3929, 0.0565], ["Ga", "4a", 0, 0.3061, 0.5945], ["O", "4a", 0, 0.2938, 0.2469], ["O", "4a", 0, 0.4512, 0.7831], ["O", "8b", 0.1588, 0.2278, 0.7785], ["O", "8b", 0.1634, 0.0256, 0.2713]], "relaxed_in": "r²SCAN", "starting_structure": "a calculated one from the Alexandria database"}, "ground_state": {"method": "r²SCAN", "program": "dft", "energy_above_hull_meV_per_atom": 83, "magnetic_order": "none"}, "notes_on_the_results": {"notes": ["The electrons' response keeps r²SCAN's own gap, which is about 1.3 eV on its k-mesh, though a mesh can miss the band edges. The cell is clamped, as above its acoustic resonances, so the part that a piezoelectric strain adds is left out.", "The product n³r is largest for about the same light and field as r.", "The ratio of n³r to the clamped permittivity along the field is largest for about the same light and field as r.", "The remaining notes are on the crystal's structure and ground state.", "In a separate calculation of its elastic constants at 0 K, a strain lowered the structure's energy, so it came out mechanically unstable. These values are for it undistorted.", "Another structure of this formula, one from Alexandria in space group R-3, lies 64 meV per atom below the crystal."]}, "run_times": {"this_property": ["r²SCAN DFPT Raman tensors and χ⁽²⁾ with their ground state (20 atoms, 80 k-points, 441-point k-mesh for the density and further k-points of its own for the field's response): 13 min on 16 vCPUs (AMD EPYC).", "r²SCAN DFPT Γ-point phonons, permittivity and Born charges with their ground state (20 atoms, 90 k-points, further k-points of its own for the field's response): 4.3 min on 16 vCPUs (AMD EPYC).", "Together these used 4.5 vCPU-hours."]}}